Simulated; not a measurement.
{"film": "Ni2Si", "face": "δ-Ni₂Si(100)", "precursor": "Ni(EtCp)2", "co_reactants": ["SiCl4", "H2"], "abbreviations": {"EtCpH": "1-ethylcyclopentadiene, C7H10", "EtCp": "ethylcyclopentadienyl, C7H9"}, "about": "A calculated cycle of thermal atomic layer deposition (ALD), in growth on one face of the film itself, so it says nothing of nucleation on another material. Its values are calculated, and use a measurement only where they say so. The precursor and the process may never have been tried, and volatility wasn't calculated. * marks an adsorbed species, (g) a gas and (s) a solid. Formulas show which atoms are joined, and no multiple bonds.", "caveat": "In rev-vdW-DF2's tests of this slab with Cl, CO and an adatom, a finer k-mesh than the energies' moved an energy of adsorption by up to 0.007 eV (0.5%), a wider cell (where the site was the same) by 0.009 eV (0.7%), and more held layers by 0.07 eV (5.0%), where the percentages are of those energies' mean size. The film is taken to be this form of the crystal, though it may grow in another, or be amorphous.", "series": ["Thermal ALD on δ-Ni₂Si(100) with SiCl4 and then H2, in which the metal's precursor changes", "Thermal ALD on δ-Ni₂Si(100) from Ni(EtCp)2, in which the co-reactant changes", "Thermal ALD from Ni(EtCp)2 and SiCl4 and then H2, in which the film or its face changes"], "conditions": "Ni(EtCp)2 at 10 Pa for 2 s, then SiCl4 at 100 Pa for 10 s, then H2 at 100 Pa for 10 s, each followed by 5 s in vacuum.", "method": {"slab": "The slab was cut from the crystal at rev-vdW-DF2's lattice (a = 5.016, b = 3.715, c = 7.040 Å), and is 6.9 Å thick, with its lowest 44% of atoms held and Ni outermost. In rev-vdW-DF2 it had the lowest surface energy, by only 1 to 3%, of 57 endings of 9 low-index faces that aren't polar, each in its smallest cell, at chemical potentials midway between those of the film's equilibria with its two neighbouring solids.", "dft": "Plane-wave PAW DFT in our DFT code. Each adsorbed fragment and each step was calculated alone on a slab about 11 to 14 Å wide. Learned potentials proposed poses and paths, and rev-vdW-DF2 gave the structures and the adsorbates' harmonic vibrations. r²SCAN+rVV10, optB88-vdW and RPBE are single points on those. optB88-vdW is close kin to rev-vdW-DF2, so their agreement shows little. RPBE has no dispersion, and can leave a molecule unbound on those structures, which acts as a false barrier to its landing, so its kinetics means little for bulky precursors.", "network": "The steps were listed by rule: the loss of each ligand, the scissions of small fragments, chosen transfers of H and of ligands, and the ways to volatile products. A step outside that list may be faster. A metal complex or silane that any of our cycles doses is taken only in the pose in which it lands, even where a step makes it on the face. Some have a form that is lower by 0.2 to about 2 eV, so such a step can be far too slow. A larger ligand breaks down only by the one or two routes that a rough search with the learned potential PET-MAD found easiest, and takes H in one order. That choice matters: for one Ru precursor, adding other cycles' carbon fragments cut the growth 7 to 600 times, and the precursor's own deposition thousands of times.", "rates": "Harmonic transition-state theory, on the adsorbates' own modes less a saddle's lowest, with those under 50 cm⁻¹ raised to that, and ideal gases with their full entropy. There's no tunnelling, and equivalent paths count once. Diffusion and a molecule's landing in its adsorbed state are assumed to have no barrier. An atom joins or leaves a solid, with no barrier, as a bare adatom. On a flat face a lone one usually lies well above the solid, so the last ligand may leave more easily at a real step or island. A metal atom can also do so with one of the face's O, as at a kink, and in a further run with one halogen. Either can give etching, which may or may not be real. Where DFT's layers of a compound film's own elements, or of Al or Zn, gather into islands, atoms also pass straight between those and the solids, which can speed etching as well as growth, though a step's values are a lone adatom's. Other atoms first have to leave theirs.", "simulation": "Our own mean-field rate equations, with 15 sites a nm² and nothing fitted to measurements, ran from the clean face for up to 100 cycles. Residues can go on building up for thousands, so even a growth that isn't marked as still changing may later fall, or stop. By-products never return, one with a metal, Si or B but no C or H leaves no faster than its vapour pressure in that functional allows (where it isn't also a reactant, and the calculated solids and 100 Pa of O2 can make it up; RPBE's is often many powers of ten above the others', and can give false etching), and the face keeps its structure. In a cycle, residues stay on top and block the face, and a solid that their chemical potentials favour is only noted. The precursor was also run by itself, on the steps that all its cycles on this face share, and once more with its metal's carbides, nitrides, oxides and phosphides free to grow and one atomic layer of the film within reach. Any carbon of its own can also become graphite, with no barrier, in a third such run, and in no other. In those three its own O, and its N except on a nitride, are crowded as its other fragments are. No other solid has a surface of its own, so the model can miss the growth of an oxide that ends a real window. The cycles ended sooner only where they repeated exactly, or were very slow to integrate. Any others are marked as still changing if their deposit varied by over 5% plus 0.005 atoms a nm² in the last 30, unless they swing. A swing's mean can depend on the time steps. The metal and each calculated compound of the film's two elements can grow, with no barrier to nucleation or to mixing, though a bare metal atom reaches a compound only through its pure solid, and one atomic layer of the earlier film can react in each cycle, or in the whole of a reactant's run by itself. Many windows rest on that depth. Si or B that nothing takes up stays adsorbed, so its dose limits itself by assumption. Bare foreign adatoms that are under 1e-20 a site name no solid, unless the face also holds islands of them, or bare carbon chains.", "crowding": "A fragment's binding weakens as in DFT's layers of it, or of one with the same two or more atoms other than H, and steeply beyond the densest, which a small cell can make too sharp for a large ligand. Any other, and NH3, is raised by the layer's spreading pressure times its van der Waals footprint, and if it's volatile by at most its binding. Any attraction in DFT's layers is left out, unless single atoms gather into islands. A gas with a calculated vapour pressure counts as volatile above 1e-4 Pa, a sharp switch that can itself start or stop the growth. Only this cycle's own layers lend their curves, so another cycle on this face may crowd the same fragment differently. A molecule that may lie on top of the layer takes almost no room, so one that evaporates slowly can pile up past a layer. A metal complex's saddle is raised as its reactants are, and any other by the mean of its two sides. There are no hydrogen bonds between unlike species, so NH3 and H2O are hindered too much. In 5678 of our rev-vdW-DF2 calculations of a fragment or a saddle in a layer of another, made after this rule was chosen, the mean rise was 0.52 eV, and 0.80 eV by this rule, whose mean error was 0.50 eV (77% of the rises' mean size). 40% of those layers were of O, CO, Cl or F, and 75% on pure metals. A full layer can jam, since a step's products need their whole size in it, which can give a false lack of growth. Growth can be very sensitive to those sizes: making one residue 7% smaller cut one cycle's a hundredfold, and giving fragments that differ only in H their own sizes, in place of one, moved some onsets by over 200 K, in several functionals alike. The model also assumes that H crowds only H, that bare metal atoms crowd only each other, that a co-reactant's own O, N, halogen, Si, B, Al or Zn species crowd only each other (but for O beside a halide or oxide precursor), and that all the rest crowd each other. In DFT's layers those groups do crowd each other. The assumption stands in for a real layer's defects and for reactions on top of it, so the groups' amounts can add up to more than a real face holds. One further run has a single group. Where a layer was calculated in two cells, and its lone fragment binds more strongly in the wider one than in the narrower, that gain is left out, as is any smaller repulsion."}, "checks_against_measurements": ["This model missed our pass mark against published processes (70% of each outcome right, and temperatures within 50 K, better than guessing their median and 75% in order). So did an earlier version, whose cases guided its changes. It ran at its own doses, on flat faces, and is fitted to no case, but wasn't built blind to any. Growth counted, self-limited or not, at any temperature that the paper tried, unless one foreign solid stayed favoured. The figures are rev-vdW-DF2's. Its new cases are too few for a pass. Of 6 processes that grew the metal, it grew it in 3, but all of those are just old cases with one more dose. In 6 that grew an oxide or a nitride, it grew no metal, but nothing else either. For 7 precursors, its temperatures of decomposition were a mean 219 K from the published ones (42% of the absolute temperature; +162 K with its sign), or 120 K (23%; +40 K) if their carbon can become graphite, against 85 K for guessing their median. Many of the published ones are only upper bounds, and one is disputed. On the old cases, which are no test of the changes, it grew the metal in 19 of the 24 that did (RPBE in 4, and rev-vdW-DF2 in 2 if every adsorbate crowds every other), and wrongly in 3 of the 11 that didn't. It was off by 78 K (16%; +58 K) in 18 lowest reported temperatures of growth, against 47 K for guessing, and by 267 K (50%; +255 K) in 8 of decomposition, or 126 K (24%; +37 K) with graphite, against 86 K. Temperatures outside 50 to 650 °C count as those ends, and without graphite 9 of the 15 precursors didn't decompose below 650 °C. Most of the processes that grew the metal burn the ligands of Ru, Rh or Ir, and none confirms the model's growth from a chloride, or of a silicide or an aluminide.", "Against the tabulated enthalpies of 26 whole reactions of 12 precursors (halides, carbonyls and RuO₄), for each molecule of precursor, the mean absolute error was 1.57 eV (47% of the mean size) in rev-vdW-DF2, 1.59 (47%) in r²SCAN+rVV10, 1.94 (57%) in optB88-vdW and 1.76 (52%) in RPBE. Every one was too far uphill in every method, so the methods' spread doesn't show this error. VASP repeated three of them in all but RPBE, and was a further 0.05 to 0.36 eV uphill (2% to 13% of the error). In rev-vdW-DF2, 93 differences between them of over 0.3 eV (5.1 on average) were 15% off, and 95% had the right sign. So rev-vdW-DF2 missed our pass mark (0.5 eV and 15%). For 3 that burn two precursors' ligands, the mean absolute error was 5.53 eV (8.9% of the mean size) in rev-vdW-DF2, 4.46 (7.1%) in r²SCAN+rVV10, 5.67 (9.1%) in optB88-vdW and 4.88 (7.8%) in RPBE. So rev-vdW-DF2 missed our pass mark (the same).", "Against 15 barriers of small molecules on Ru, Rh, Ir and NiAl, derived from measurements (three are those of functionals that match molecular beams, one of them RPBE), the mean absolute error was 0.41 eV (46% of the mean size) in rev-vdW-DF2, 0.50 (55%) in r²SCAN+rVV10, 0.35 (39%) in optB88-vdW and 0.16 (18%) in RPBE. On average rev-vdW-DF2 put the 7 from the gas 0.56 eV (77%) too low, the 5 splittings on the surface 0.29 eV (31%) too low and the 3 recombinations 0.28 eV (22%) too high. In rev-vdW-DF2, 29 differences between them of over 0.2 eV (0.87 on average) were 58% off, and 86% had the right sign. So rev-vdW-DF2 missed our pass mark (0.2 eV and 25%, with differences under 50% off and 85% right in sign). RPBE met it. Trends between faces are barely tested. No measured case had a halogen, a precursor or a large ligand, or was on Mo or a silicide.", "Against 9 binding energies of H, O and small molecules on Ru, Rh and Ir, derived from measurements, the mean absolute error was 0.33 eV (29% of the mean size) in rev-vdW-DF2, 0.49 (43%) in r²SCAN+rVV10, 0.33 (29%) in optB88-vdW and 0.29 (25%) in RPBE. In rev-vdW-DF2, all of them were too strong. RPBE's error is mostly that of NH₃ and two alkanes, which it binds too weakly or not at all. In rev-vdW-DF2, 7 differences between them of over 0.2 eV (0.61 on average) were 25% off, and 100% had the right sign. So rev-vdW-DF2 missed our pass mark (0.2 eV and 25%, with differences under 50% off and 85% right in sign). Trends between faces are barely tested. No measured case had a halogen, a precursor or a large ligand, or was on Mo or a compound."], "this_network": {"fragments": 77, "steps": {"with a saddle": 99, "with an estimated top": 3, "dropped, since a fragment of theirs falls apart by itself": 1}, "layers": 13}, "how_steps_are_given": "Each functional's list is the reaction energy and the barrier (electronic, in eV), and log10 of the rate constant per second at 200, 300 and 400 °C. All are for the bare face, and count from reactants that lie apart, so crowding changes them. A rate is the constant times each reactant's coverage, and a landing's is for one site at its dose's pressure. The bonds and the prefactor are rev-vdW-DF2's, and the prefactor goes with the electronic barrier at 300 °C. The lists of fastest steps rank only scissions, chosen transfers and desorption, and not additions or most other reverse steps, which may be faster.", "cycle": {"simulation": "rev-vdW-DF2's at 125 °C", "outcome": "self-limited growth", "its last cycle's balance for each Ni atom, to two figures, without traces but with side reactions, which an endless supply of gas can make huge": "Ni(EtCp)2(g) + 0.54 SiCl4(g) + 1.9 H2(g) → 0.014 Ni3Si2(s) + 0.47 Ni2Si(s) + 1.9 EtCpH(g) + 0.11 cyclo[C(CHCH3)CHCHCHCH](g) + 2.1 HCl(g)", "route": "One closed route along that cycle's net flows, for one unit of Ni2Si. Others run beside it, so its net reaction needn't be the balance.", "net": {"reaction": "2 Ni(EtCp)2(g) + SiCl4(g) + 4 H2(g) → Ni2Si(s) + 4 EtCpH(g) + 4 HCl(g)", "electronic energy, and free energy at 200, 300 and 400 °C with each gas at 1 bar, in eV": {"rev-vdW-DF2": [-0.49, -1.27, -1.48, -1.7], "r²SCAN+rVV10": [0.38, -0.4, -0.61, -0.83], "optB88-vdW": [-0.11, -0.89, -1.11, -1.32], "RPBE": [-1.03, -1.81, -2.03, -2.24]}, "agreement": "The functionals agree on the sign at 300 °C, where they differ by up to 1.42 eV, or 109% of its mean size.", "by_other_methods": {"about": "Enthalpy at 298 K, partly from measurement. The gases and the solid's free atoms are in each method, in Gaussians, with rev-vdW-DF2's vibrations. The atoms condense by their elements' measured enthalpies of sublimation (CRC Handbook, 2000), and a compound forms from its elements in rev-vdW-DF2. It has no spin–orbit coupling, whose lowering of a heavy atom would put deposition further downhill. No rate or simulation uses it. Against the tabulated enthalpies of 12 reductions of gaseous halides and oxides by H₂, the mean absolute error was 0.46 eV (20% of the mean size) in ωB97M-V, 0.55 (23%) in ωB97M(2) and 0.35 (15%) in CCSD(T). So ωB97M-V missed our pass mark (0.5 eV and 15%). On the 26 reactions by which the slabs' methods were checked, the mean absolute error was 0.72 eV (21% of the mean size) in ωB97M-V, 0.85 (25%) in ωB97M(2) and 0.32 (9.4%) in CCSD(T). On the 3 that burn ligands, the mean absolute error was 1.68 eV (2.7% of the mean size) in ωB97M-V, 1.68 (2.7%) in ωB97M(2) and 0.32 (2.1%) in CCSD(T) (on the 1 that gave a value). No scored case had Rh or Ir. The double hybrid ωB97M(2) can break down on Ni and Co complexes: it gives 4.0 eV for Ni(CO)4 → Ni + 4 CO, over twice CCSD(T)'s 1.9. No scored case had Co.", "enthalpy_at_25_°C_eV": {"ωB97M-V": -0.15, "ωB97M(2)": 1.72}}}, "doses": [{"dose": "Ni(EtCp)2", "sum": "2 Ni(EtCp)2(g) + Si* → Ni2Si(s) + 4 cyclo[C(CHCH2)CHCHCHCH]* + 4 H2(g)", "steps": [{"step": "Ni(EtCp)2(g) → Ni(EtCp)2*", "times": "2", "rev-vdW-DF2": [-2.1, 0.0, 3.7, 3.7, 3.6], "r²SCAN+rVV10": [-2.01, 0.0, 3.7, 3.7, 3.6], "optB88-vdW": [-2.1, 0.0, 3.7, 3.7, 3.6], "RPBE": [-0.35, 0.0, 0.2, -0.3, -0.6]}, {"step": "Ni(EtCp)2* → Ni(cyclo[C(CHCH3)CHCHCHCH])(EtCp)* + H*", "times": "2", "rev-vdW-DF2": [-2.4, 0.61, 7.2, 8.1, 8.8], "r²SCAN+rVV10": [-2.62, 0.62, 7.2, 8.1, 8.8], "optB88-vdW": [-2.1, 0.68, 6.5, 7.6, 8.3], "RPBE": [-1.24, 0.57, 7.6, 8.5, 9.1], "bonds_at_the_saddle": "C–H 1.54 Å", "log10_prefactor": 13.5}, {"step": "Ni(cyclo[C(CHCH3)CHCHCHCH])(EtCp)* → Ni(EtCp)* + cyclo[C(CHCH3)CHCHCHCH]*", "times": "2", "rev-vdW-DF2": [-0.22, 7.1, 8.1, 8.8], "r²SCAN+rVV10": [-0.23, 0.54, 7.2, 8.2, 8.8], "optB88-vdW": [-0.23, 0.56, 7.0, 8.0, 8.7], "RPBE": [-0.38, 0.69, 5.6, 6.8, 7.7], "bonds_at_the_saddle": "Ni–C 2.34 Å", "log10_prefactor": 12.9}, {"step": "Ni(EtCp)* → Ni(cyclo[C(CHCH3)CHCHCHCH])* + H*", "times": "2", "rev-vdW-DF2": [-0.26, 0.24, 11.2, 11.5, 11.7], "r²SCAN+rVV10": [-0.21, 0.28, 10.7, 11.1, 11.4], "optB88-vdW": [-0.26, 0.27, 10.8, 11.2, 11.5], "RPBE": [-0.14, 0.32, 10.2, 10.7, 11.0], "bonds_at_the_saddle": "C–H 1.55 Å", "log10_prefactor": 13.5}, {"step": "Ni(cyclo[C(CHCH3)CHCHCHCH])* → Ni* + cyclo[C(CHCH3)CHCHCHCH]*", "times": "2", "rev-vdW-DF2": [0.54, 0.96, 3.2, 4.9, 6.2], "r²SCAN+rVV10": [0.65, 1.02, 2.5, 4.4, 5.7], "optB88-vdW": [0.52, 0.91, 3.7, 5.4, 6.6], "RPBE": [0.48, 0.91, 3.8, 5.4, 6.6], "bonds_at_the_saddle": "Ni–C 2.69 Å", "log10_prefactor": 13.4}, {"step": "cyclo[C(CHCH3)CHCHCHCH]* → cyclo[C(CHCH2)CHCHCHCH]* + H*", "times": "4", "rev-vdW-DF2": [0.17, 0.73, 6.0, 7.1, 8.0], "r²SCAN+rVV10": [0.15, 0.69, 6.4, 7.5, 8.3], "optB88-vdW": [0.19, 0.78, 5.4, 6.7, 7.6], "RPBE": [0.21, 0.81, 5.1, 6.4, 7.4], "bonds_at_the_saddle": "C–H 1.63 Å", "log10_prefactor": 13.6}, {"step": "2 H* → H2*", "times": "4", "rev-vdW-DF2": [-0.04, 0.4, 9.3, 10.1, 10.7], "r²SCAN+rVV10": [-0.05, 0.37, 9.7, 10.4, 10.9], "optB88-vdW": [-0.09, 0.4, 9.4, 10.2, 10.7], "RPBE": [-0.01, 0.47, 8.7, 9.6, 10.2], "bonds_at_the_saddle": "H–H 1.59 Å", "log10_prefactor": 13.7}, {"step": "H2* → H2(g)", "times": "4", "rev-vdW-DF2": [0.58, 0.58, 9.0, 9.9, 10.6], "r²SCAN+rVV10": [0.73, 0.73, 7.4, 8.6, 9.5], "optB88-vdW": [0.52, 0.52, 9.7, 10.5, 11.1], "RPBE": [0.37, 0.37, 11.2, 11.7, 12.1], "log10_prefactor": 15.0}, {"step": "Ni* → Ni(s)", "times": "2", "reaction_energy_eV": {"rev-vdW-DF2": -0.06, "r²SCAN+rVV10": -0.2, "optB88-vdW": -0.02, "RPBE": 0.08}}, {"step": "1/2 Ni(s) + Si* → 1/2 NiSi2(s)", "times": "4", "reaction_energy_eV": {"rev-vdW-DF2": -0.05, "r²SCAN+rVV10": -0.16, "optB88-vdW": -0.03, "RPBE": 0.04}}, {"step": "2/3 NiSi2(s) → 1/3 Ni2Si(s) + Si*", "times": "3", "reaction_energy_eV": {"rev-vdW-DF2": -0.32, "r²SCAN+rVV10": -0.2, "optB88-vdW": -0.32, "RPBE": -0.39}}]}, {"dose": "SiCl4", "sum": "SiCl4(g) → SiCl3* + Cl*", "steps": [{"step": "SiCl4(g) → SiCl4*", "rev-vdW-DF2": [-0.95, 0.0, 4.8, 4.8, 4.7], "r²SCAN+rVV10": [-1.14, 0.0, 4.8, 4.8, 4.7], "optB88-vdW": [-0.99, 0.0, 4.8, 4.8, 4.7], "RPBE": [0.09, 0.09, 0.0, 0.4, 0.7]}, {"step": "SiCl4* → SiCl3* + Cl*", "rev-vdW-DF2": [-1.15, 0.4, 8.4, 9.1, 9.6], "r²SCAN+rVV10": [-1.18, 0.45, 7.9, 8.7, 9.3], "optB88-vdW": [-1.1, 0.44, 8.0, 8.8, 9.3], "RPBE": [-1.02, 0.5, 7.3, 8.2, 8.8], "bonds_at_the_saddle": "Si–Cl 2.08 Å", "log10_prefactor": 12.6}]}, {"dose": "H2", "sum": "4 cyclo[C(CHCH2)CHCHCHCH]* + SiCl3* + 8 H2(g) + Cl* → 4 EtCpH(g) + 4 HCl(g) + Si*", "steps": [{"step": "SiCl3* → SiCl2* + Cl*", "rev-vdW-DF2": [-0.22, 0.22, 10.3, 10.7, 10.9], "r²SCAN+rVV10": [-0.31, 0.11, 11.4, 11.6, 11.7], "optB88-vdW": [-0.08, 0.37, 8.7, 9.3, 9.8], "RPBE": [-0.03, 0.39, 8.4, 9.1, 9.6], "bonds_at_the_saddle": "Si–Cl 2.92 Å", "log10_prefactor": 12.6}, {"step": "SiCl2* → SiCl* + Cl*", "rev-vdW-DF2": [-0.13, 0.1, 11.6, 11.8, 11.9], "r²SCAN+rVV10": [-0.01, 0.17, 10.9, 11.2, 11.4], "optB88-vdW": [-0.16, 0.09, 11.8, 11.9, 12.0], "RPBE": [-0.35, 0.09, 11.7, 11.9, 12.0], "bonds_at_the_saddle": "Si–Cl 2.75 Å", "log10_prefactor": 12.7}, {"step": "H2(g) → H2*", "times": "8", "rev-vdW-DF2": [-0.58, 0.0, 5.8, 5.7, 5.7], "r²SCAN+rVV10": [-0.73, 0.0, 5.8, 5.7, 5.7], "optB88-vdW": [-0.52, 0.0, 5.8, 5.7, 5.7], "RPBE": [-0.37, 0.0, 5.8, 5.7, 5.7]}, {"step": "SiCl* → Cl* + Si*", "rev-vdW-DF2": [-0.21, 0.32, 8.9, 9.5, 9.9], "r²SCAN+rVV10": [-0.26, 0.32, 9.0, 9.6, 10.0], "optB88-vdW": [-0.17, 0.35, 8.6, 9.2, 9.7], "RPBE": [0.03, 0.52, 6.8, 7.8, 8.4], "bonds_at_the_saddle": "Si–Cl 2.28 Å", "log10_prefactor": 12.3}, {"step": "H2* → 2 H*", "times": "8", "rev-vdW-DF2": [0.04, 0.44, 9.3, 10.0, 10.5], "r²SCAN+rVV10": [0.05, 0.41, 9.6, 10.2, 10.7], "optB88-vdW": [0.09, 0.48, 8.9, 9.6, 10.2], "RPBE": [0.01, 0.48, 8.9, 9.7, 10.2], "bonds_at_the_saddle": "H–H 1.59 Å", "log10_prefactor": 13.9}, {"step": "cyclo[C(CHCH2)CHCHCHCH]* + H* → cyclo[C(CHCH3)CHCHCHCH]*", "times": "4", "rev-vdW-DF2": [-0.17, 0.56, 6.7, 7.7, 8.5], "r²SCAN+rVV10": [-0.15, 0.53, 7.0, 8.0, 8.7], "optB88-vdW": [-0.19, 0.59, 6.3, 7.4, 8.2], "RPBE": [-0.21, 0.6, 6.3, 7.4, 8.2], "bonds_at_the_saddle": "C–H 1.63 Å", "log10_prefactor": 12.7}, {"step": "cyclo[C(CHCH3)CHCHCHCH]* + H* → (EtCp)*", "times": "4", "rev-vdW-DF2": [0.07, 0.62, 6.2, 7.4, 8.3], "r²SCAN+rVV10": [0.08, 0.62, 6.2, 7.4, 8.2], "optB88-vdW": [-0.04, 0.63, 6.1, 7.3, 8.2], "RPBE": [-0.12, 0.65, 5.9, 7.2, 8.0], "bonds_at_the_saddle": "C–H 1.67 Å", "log10_prefactor": 12.9}, {"step": "(EtCp)* + H* → EtCpH*", "times": "4", "rev-vdW-DF2": [-0.24, 0.59, 6.7, 7.8, 8.6], "r²SCAN+rVV10": [-0.22, 0.58, 6.9, 7.9, 8.7], "optB88-vdW": [-0.29, 0.62, 6.4, 7.6, 8.4], "RPBE": [-0.23, 0.62, 6.5, 7.6, 8.4], "bonds_at_the_saddle": "C–H 1.43 Å", "log10_prefactor": 13.0}, {"step": "EtCpH* → EtCpH(g)", "times": "4", "rev-vdW-DF2": [2.24, 2.24, -4.5, -0.5, 2.3], "r²SCAN+rVV10": [2.5, 2.5, -7.2, -2.7, 0.4], "optB88-vdW": [2.19, 2.19, -4.0, -0.1, 2.7], "RPBE": [0.75, 0.75, 11.3, 12.6, 13.1], "log10_prefactor": 19.2}, {"step": "Cl* + H* → HCl*", "times": "4", "rev-vdW-DF2": [1.07, 1.12, 2.1, 4.2, 5.7], "r²SCAN+rVV10": [1.16, 1.21, 1.1, 3.4, 5.0], "optB88-vdW": [1.04, 1.11, 2.3, 4.4, 5.9], "RPBE": [0.94, 1.0, 3.4, 5.3, 6.7], "bonds_at_the_saddle": "Cl–H 1.34 Å", "log10_prefactor": 14.1}, {"step": "HCl* → HCl(g)", "times": "4", "rev-vdW-DF2": [0.49, 0.49, 9.5, 10.2, 10.7], "r²SCAN+rVV10": [0.6, 0.6, 8.3, 9.2, 9.9], "optB88-vdW": [0.49, 0.49, 9.5, 10.2, 10.7], "RPBE": [0.12, 0.12, 13.0, 13.1, 13.1], "log10_prefactor": 14.5}]}]}, "competing_reactions": {"fastest_steps_of_each_reactant_and_ligand": {"Ni(EtCp)2*": [{"step": "Ni(EtCp)2* → Ni(cyclo[C(CHCH3)CHCHCHCH])(EtCp)* + H*", "values": "as above"}, {"step": "Ni(EtCp)2* → Ni(EtCp)* + (EtCp)*", "note": "Its top isn't a converged saddle, but is held where a learned potential's was.", "rev-vdW-DF2": [-2.55, 0.74, 5.6, 6.7, 7.5], "r²SCAN+rVV10": [-2.76, 0.74, 5.5, 6.6, 7.5], "optB88-vdW": [-2.36, 0.83, 4.7, 5.9, 6.8], "RPBE": [-1.74, 1.31, -0.5, 1.6, 3.2], "log10_prefactor": 13.2}, {"step": "Ni(EtCp)2* + H* → Ni(EtCp)* + EtCpH*", "note": "Its top isn't a converged saddle, but is held where a learned potential's was.", "rev-vdW-DF2": [-2.79, 3.0, 4.7, 5.9], "r²SCAN+rVV10": [-2.98, 0.92, 3.5, 5.1, 6.2], "optB88-vdW": [-2.66, 1.03, 2.3, 4.1, 5.4], "RPBE": [-1.97, 1.28, -0.3, 1.9, 3.5], "log10_prefactor": 13.2}, {"step": "Ni(EtCp)2* → Ni(EtCp)2(g)", "rev-vdW-DF2": [2.1, 2.1, -2.2, 1.6, 4.2], "r²SCAN+rVV10": [2.01, 2.01, -1.2, 2.4, 5.0], "optB88-vdW": [2.1, 2.1, -2.1, 1.6, 4.3], "RPBE": [0.35, 0.35, 13.0, 13.1, 13.1], "log10_prefactor": 20.1}], "SiCl4*": [{"step": "SiCl4* → SiCl3* + Cl*", "values": "as above"}, {"step": "SiCl4* → SiCl4(g)", "rev-vdW-DF2": [0.95, 0.95, 6.8, 8.4, 9.4], "r²SCAN+rVV10": [1.14, 1.14, 4.7, 6.6, 8.0], "optB88-vdW": [0.99, 0.99, 6.4, 8.0, 9.1], "RPBE": [-0.09, 0.0, 13.0, 13.1, 13.1], "log10_prefactor": 16.7}], "H2*": [{"step": "H2* → 2 H*", "values": "as above"}, {"step": "H2* → H2(g)", "values": "as above"}], "(EtCp)*": [{"step": "(EtCp)* → cyclo[C(CHCH3)CHCHCHCH]* + H*", "rev-vdW-DF2": [-0.07, 8.4, 9.2, 9.7], "r²SCAN+rVV10": [-0.08, 0.54, 8.5, 9.3, 9.8], "optB88-vdW": [0.04, 0.67, 7.2, 8.2, 8.9], "RPBE": [0.12, 0.76, 6.1, 7.3, 8.1], "bonds_at_the_saddle": "C–H 1.67 Å", "log10_prefactor": 14.0}]}, "the_precursor_alone": {"about": "One dose and purge of the precursor on the clean face at 400 °C, in rev-vdW-DF2's simulation.", "gases_given_off_less_taken_up_per_nm2": {"H2(g)": 210, "cyclo[C(CCH2)CHCHCHCH](g)": 140, "Ni(EtCp)2(g)": -71, "cyclo[C(CHCH3)CHCHCHCH](g)": 2.8, "C2H2(g)": 0.036, "CH3CCH(g)": 0.0056}, "left_on_each_nm2": {"Ni*": 3.9, "cyclo[C(C)CHCHCHCH]*": 2.5, "CHCC*": 0.48, "C2*": 0.24, "CHCHC*": 0.087}, "one_of_its_routes": "Ni(EtCp)2(g) → Ni(s) + 2 cyclo[C(CCH2)CHCHCHCH](g) + 3 H2(g)", "steps": [{"step": "Ni(EtCp)2(g) → Ni(EtCp)2*", "values": "as above"}, {"step": "Ni(EtCp)2* → Ni(cyclo[C(CHCH3)CHCHCHCH])(EtCp)* + H*", "values": "as above"}, {"step": "Ni(cyclo[C(CHCH3)CHCHCHCH])(EtCp)* → Ni(EtCp)* + cyclo[C(CHCH3)CHCHCHCH]*", "values": "as above"}, {"step": "Ni(EtCp)* → Ni(cyclo[C(CHCH3)CHCHCHCH])* + H*", "values": "as above"}, {"step": "Ni(cyclo[C(CHCH3)CHCHCHCH])* → Ni* + cyclo[C(CHCH3)CHCHCHCH]*", "values": "as above"}, {"step": "cyclo[C(CHCH3)CHCHCHCH]* → cyclo[C(CHCH2)CHCHCHCH]* + H*", "times": "2", "values": "as above"}, {"step": "cyclo[C(CHCH2)CHCHCHCH]* → cyclo[C(CCH2)CHCHCHCH]* + H*", "times": "2", "rev-vdW-DF2": [0.89, 1.1, 2.6, 4.4, 5.7], "r²SCAN+rVV10": [0.88, 1.1, 2.6, 4.4, 5.7], "optB88-vdW": [1.02, 1.2, 1.5, 3.5, 4.9], "RPBE": [0.99, 1.29, 0.6, 2.7, 4.3], "bonds_at_the_saddle": "C–H 1.96 Å", "log10_prefactor": 14.0}, {"step": "cyclo[C(CCH2)CHCHCHCH]* → cyclo[C(CCH2)CHCHCHCH](g)", "times": "2", "rev-vdW-DF2": [3.0, 3.0, -12.3, -6.8, -3.0], "r²SCAN+rVV10": [3.34, 3.34, -15.9, -9.8, -5.6], "optB88-vdW": [2.8, 2.8, -10.2, -5.1, -1.6], "RPBE": [1.36, 1.36, 5.2, 7.6, 9.3], "log10_prefactor": 19.5}, {"step": "2 H* → H2*", "times": "3", "values": "as above"}, {"step": "H2* → H2(g)", "times": "3", "values": "as above"}, {"step": "Ni* → Ni(s)", "values": "as above"}]}, "by_thermodynamics": {"about": "Each reactant's most favourable overall reaction by itself or with the film, whatever its rate, among the calculated solids and this network's gases, by rev-vdW-DF2's free energy at 300 °C.", "Ni(EtCp)2": {"reaction": "12/7 Ni2Si(s) + Ni(EtCp)2(g) → 1/7 Ni31Si12(s) + 19/2 C(s) + 9/2 CH4(g)", "electronic energy, and free energy at 200, 300 and 400 °C with each gas at 1 bar, in eV": {"rev-vdW-DF2": [-5.95, -8.02, -8.39, -8.75], "r²SCAN+rVV10": [-5.75, -7.82, -8.19, -8.55], "optB88-vdW": [-6.09, -8.16, -8.53, -8.89], "RPBE": [-5.02, -7.09, -7.47, -7.82]}, "agreement": "The functionals agree on the sign at 300 °C, where they differ by up to 1.06 eV, or 13% of its mean size."}, "SiCl4": "none", "H2": "none"}, "decomposition_in_the_gas": {"method": "Single points in Gaussian bases in our DFT code, on PBE0-D3(BJ) structures, for the single steps that a search with the learned potential OrbMol-v2 found likeliest. Saddles have transition-state theory's rates, and bonds that break without one a ceiling, from rejoining at every collision. The rates are for 10 Pa of the vapour in 100 Pa of N2, and are forward ones alone, so less is lost where the products rejoin. Surfaces, chains and routes of several steps aren't counted, and can be far faster. Against 5 measured rates of silanes' and aluminium alkyls' eliminations at high pressure, the rates were off by a mean factor of 18.1 in ωB97M-V, 19.8 in PBE0-D3(BJ) and 86.0 in r²SCAN-D4. As free-energy barriers, in ωB97M-V, 8 differences between them of over 0.2 eV (0.68 on average) were 29% off, and 100% had the right sign. So ωB97M-V missed our pass mark (tenfold, with differences under 50% off and 85% right in sign). No transition metal's rate was checked, nor the slowing at low pressure. These rates aren't in the simulation.", "Ni(EtCp)2": {"fastest_at_400_°C": "Ni(EtCp)2 → NiH(EtCp) + cyclo[C(CHCH3)CHCHCHCH]", "log10 of a ceiling on the calculated channels' forward rate per second at 200, 300 and 400 °C": {"ωB97M-V": [-12.8, -8.1, -4.6], "PBE0-D3(BJ)": [-11.4, -7.0, -3.7], "r²SCAN-D4": [-8.5, -4.0, -0.8], "ωB97M(2)": [-11.2, -6.0, -2.4]}}, "SiCl4": {"fastest_at_400_°C": "SiCl4 → SiCl3 + Cl", "log10 of a ceiling on the calculated channels' forward rate per second at 200, 300 and 400 °C": {"ωB97M-V": [-33.7, -25.2, -19.3], "PBE0-D3(BJ)": [-31.8, -23.6, -18.0], "r²SCAN-D4": [-31.6, -23.5, -17.9], "ωB97M(2)": [-33.3, -24.9, -19.1], "CCSD(T)": [-32.7, -24.4, -18.6]}}, "H2": {"fastest_at_400_°C": "H2 → 2 H", "log10 of a ceiling on the calculated channels' forward rate per second at 200, 300 and 400 °C": {"ωB97M-V": [-39.8, -31.6, -25.8], "PBE0-D3(BJ)": [-38.0, -30.1, -24.5], "r²SCAN-D4": [-39.4, -31.3, -25.6], "ωB97M(2)": [-39.8, -31.6, -25.8], "CCSD(T)": [-40.2, -31.9, -26.1]}}}}, "simulated_growth": {"about": "Simulated every 25 °C. Growth is the metal's atoms a nm² in the last cycle, and counts from 0.15. It's unlimited, as in chemical vapour deposition, if it's over 30 or if a dose of the precursor by itself still deposits over a quarter as much after 200 to 1,900 s of it, on the shared steps, which lack any traps or routes that this cycle's add. That deposit may then still be changing, by tenfold or more. What one reactant deposits otherwise is named at about that share, and etching is a net loss of the metal. Such rates assume an endless supply of gas. Self-limited growth needn't be saturated, since the cycle may clear the residues that stop a reactant by itself. A window is where growth is self-limited, the metal's share of the deposit is within 9 at.% of the film's, the precursor doesn't go on depositing with its residues, and no foreign solid is named. One is named only if it's favoured at the end of every dose (in unlimited growth, of the precursor's), among the elements and the incomplete set of compounds, nearly all binary, that were calculated. The face also has to hold over one atom a nm² of each of its foreign elements, even if only in whole ligands, so a solid may be favoured within a window too. Of several, the one that gains most for each of its atoms is named, though another may be more stable. Wherever growth passed those tests as self-limited, up to five cycles were also run with the precursor's dose 100 times as long, and likewise with that of any co-reactant with Al or Zn. The precursor's part of a deposit is its metal, and that co-reactant's is all the rest. Unless that part was then under 4.5 atoms a nm², or under 7.5 times the usual growth, whole runs followed with the dose 10 and 100 times as long, and one that swings gives its mean. A rise from one length to the next is steep if each usual dose's length adds over 0.15 atoms a nm², and over a quarter of the usual growth. Growth doesn't count as self-limited where that part passes 45 atoms a nm² (80 for the precursor on a metal, with a co-reactant of Si or B, or with one of Al or Zn where the precursor alone deposits under 0.15) with or after a steep rise, even if it then levels off. Where the hundredfold dose gave under 45, but over 13.5 and over 22.5 times the usual growth, a dose 1,000 times as long was run too, which counts only if its own rise is steep. All those runs start from the clean face, which a longer dose can poison sooner, so a rise can be missed. The amounts are given up to 400 °C, and not for the further runs. All four functionals put every checked deposition from a halide, a carbonyl or RuO4 too far uphill, by about half of its enthalpy's mean size, so a lack of growth, or etching, may be false even where they agree.", "doubt": "Any metal from the precursor by itself grows at this compound face's rates, though it would soon cover the face, so such growth may be false. At 600 to 650 °C in rev-vdW-DF2 the deposit rises in step with the precursor's dose, though the precursor alone deposits almost nothing. That run has only the shared steps, and may crowd the precursor's own O, N or Si differently, so either result may be false. The precursor's carbon has no sink in the model's main runs, so any that stays shuts the face, and limits the growth by assumption. A lack of deposition by the precursor alone, or a window's upper end, is therefore no sign that it's stable. In the other limit, if its carbon can also become graphite with no barrier, which may be too easy, the precursor alone first goes on depositing at 225 °C in rev-vdW-DF2. Only bare C atoms and chains become graphite, so any other fragments can jam the face, and delay that by over 100 K. In rev-vdW-DF2 at 350 °C a dose converts or removes nearly all of the main solid in the one layer within reach, so with a deeper reach it might go on. Whether rev-vdW-DF2 has a window rests on which adsorbates are assumed to crowd each other.", "rev-vdW-DF2": {"°C": [100, 150, 200, 250, 300, 350, 400], "Ni in a cycle": [0.16, 0.23, 0.33, 0.16, 0.36, 3.5, 33], "Si in a cycle": [0.081, 0.13, 0.32, 0.16, 0.35, 1.6, 1.8], "Ni from the precursor alone, with no sink for its carbon": [0, 0.02, 0.13, 0.64, 0.35, 1.6, 0.48], "Ni from the precursor alone, if its residues can form solids, and its carbon graphite, with no barrier": [0, 0.02, 0.13, 0.7, 0.17, 1.5, 8.3], "atoms a nm² in a cycle with longer doses of Ni(EtCp)2": {"375 °C, where a longer dose's amounts are still changing": {"times as long": [1, 10, 100], "Ni": [12, 110, 260], "Si": [1.7, 1.7, 1.7]}}, "still_changing_in_the_last_cycle": "50 to 75 and 225 to 250 °C", "earlier_cycles_that_did_grow_where_the_last_doesn't,_if_ten_or_more": {"75 °C": 36, "275 °C": 21}, "C left in broken ligands by its first dose": [17, 18, 16, 15, 14, 15, 17], "at_75_°C_where_the_cycles_give_no_growth": {"left_on_each_nm2": {"NiCl2*": 2.4, "Cl*": 2.4, "cyclo[C(CHCH2)CHCHCHCH]*": 1.2, "Ni(cyclo[C(CHCH3)CHCHCHCH])*": 0.92}, "most_limiting_step": "HCl* → HCl(g), in the dose and purge of H2. Its barrier on the bare face is 0.49 eV. Made ten times faster both ways, it raises the growth a few cycles later from 0.076 to 0.49, the most of 17 tried that pile up no residue. Over the last 20 of 200 more cycles the mean growth is 0.15 with that haste, and 0.081 without."}}, "r²SCAN+rVV10": {"outcomes": {"50 to 150 °C": "no growth of Ni2Si", "175 to 200 °C": "no growth of Ni2Si; a dose converts or removes nearly all of the main solid within reach, so the amounts may depend on that assumed depth", "225 to 350 °C": "no growth of Ni2Si", "375 °C": "self-limited growth, off the film's composition", "400 to 600 °C": "self-limited growth", "625 °C": "etching", "650 °C": "etching; a dose converts or removes nearly all of the main solid within reach, so the amounts may depend on that assumed depth"}, "°C": [100, 150, 200, 250, 300, 350, 400], "Ni in a cycle": [0.038, 0.089, 0.035, 0, 0.0086, 0.09, 0.41], "Si in a cycle": [0.017, 0.045, 0.023, 0.0056, 0.0086, 0.086, 0.26], "Ni from the precursor alone, with no sink for its carbon": [0.0061, 0, 0, 0.021, 0, 0, 0], "Ni from the precursor alone, if its residues can form solids, and its carbon graphite, with no barrier": [0.0061, 0, 0, 0.024, 0, 0, 0], "still_changing_in_the_last_cycle": "225 °C", "C left in broken ligands by its first dose": [16, 16, 16, 16, 16, 18, 18], "at_350_°C_where_the_cycles_give_no_growth": {"left_on_each_nm2": {"Si*": 7.7, "cyclo[C(C)CHCHCHCH]*": 3.0}, "most_limiting_step": "CHCHCHC(C)CH* → CHCHCH* + CHCC*, in the dose and purge of SiCl4. Its barrier on the bare face is 1.47 eV. Made ten times faster both ways, it raises the growth a few cycles later from 0.09 to 0.32, the most of 21 tried that pile up no residue. Over the last 20 of 200 more cycles the mean growth is 0.32 with that haste, and 0.09 without."}}, "optB88-vdW": {"outcomes": {"50 to 125 °C": "no growth of Ni2Si", "150 to 175 °C": "self-limited growth", "200 to 300 °C": "unlimited growth, off the film's composition, with solid C favoured", "325 to 350 °C": "unlimited growth, with solid C favoured", "375 to 525 °C": "unlimited growth, off the film's composition, with solid C favoured", "550 to 650 °C": "unlimited growth, off the film's composition, with solid C favoured; the precursor by itself deposits more if its residues can form Ni3C (which is unstable to its elements at 300 °C, and so stands for an impure film)"}, "°C": [100, 150, 200, 250, 300, 350, 400], "Ni in a cycle": [0.14, 0.17, 0.37, 1.2, 0.44, 4.8, 66], "Si in a cycle": [0.072, 0.087, 0.35, 0.94, 0.43, 1.8, 1.8], "Ni from the precursor alone, with no sink for its carbon": [0, 0, 0.13, 1.1, 4.0, 2.6, 26], "Ni from the precursor alone, if its residues can form solids, and its carbon graphite, with no barrier": [0, 0, 0.13, 1.1, 4.2, 3.0, 38], "still_changing_in_the_last_cycle": "50 to 75 and 275 °C", "C left in broken ligands by its first dose": [18, 18, 18, 16, 14, 14, 12], "at_125_°C_where_the_cycles_give_no_growth": {"left_on_each_nm2": {"SiCl*": 4.2, "cyclo[C(CHCH2)CHCHCHCH]*": 2.4, "SiCl3*": 0.91, "Si*": 0.52}, "most_limiting_step": "EtCpH* → EtCpH(g), in the dose and purge of H2. Its barrier on the bare face is 2.19 eV. Made ten times faster both ways, it raises the growth a few cycles later from 0.11 to 0.18, the most of 12 tried that pile up no residue. Over the last 20 of 200 more cycles the mean growth is 0.18 with that haste, and 0.11 without."}}, "RPBE": {"outcomes": {"50 to 575 °C": "no growth of Ni2Si", "600 to 650 °C": "etching"}, "°C": [100, 150, 200, 250, 300, 350, 400], "Ni in a cycle": [0, 0, 0, 0, 0, 0, 0], "Si in a cycle": [0, 0, 0, 0, 0, 0, 0], "Ni from the precursor alone, with no sink for its carbon": [0, 0, 0, 0, 0, 0, 0], "Ni from the precursor alone, if its residues can form solids, and its carbon graphite, with no barrier": [0, 0, 0, 0, 0, 0, 0], "C left in broken ligands by its first dose": [0, 0, 0, 0, 0, 0, 0], "at_400_°C_where_the_cycles_give_no_growth": {"left_on_each_nm2": {"Si*": 1.3}, "most_limiting_step": "Ni(EtCp)2* → Ni(cyclo[C(CHCH3)CHCHCHCH])(EtCp)* + H*, in the dose and purge of Ni(EtCp)2. Its barrier on the bare face is 0.57 eV. Made ten times faster both ways, it raises the growth a few cycles later from 0.00079 to 0.0071, the most of 11 tried that pile up no residue. Over the last 20 of 200 more cycles the mean growth is 0.0071 with that haste, and 0.00074 without."}}, "rev-vdW-DF2, if every adsorbate crowds every other": {"50 to 200 °C": "no growth of Ni2Si", "225 to 550 °C": "unlimited growth, off the film's composition, with solid C favoured", "575 to 650 °C": "unlimited growth, off the film's composition, with solid C favoured; the precursor by itself deposits more if its residues can form Ni3C (which is unstable to its elements at 300 °C, and so stands for an impure film)"}, "rev-vdW-DF2, if a metal atom can join or leave the film with one halogen, as at a kink": {"50 to 75 °C": "no growth of Ni2Si", "100 to 150 °C": "self-limited growth", "175 °C": "self-limited growth, off the film's composition", "200 to 250 °C": "unlimited growth, off the film's composition, with solid C favoured", "275 °C": "no growth of Ni2Si; the precursor by itself deposits more if its residues can form Ni3C (which is unstable to its elements at 300 °C, and so stands for an impure film)", "300 °C": "unlimited growth, off the film's composition, with solid C favoured", "325 °C": "unlimited growth, with solid C favoured", "350 °C": "unlimited growth, with solid C favoured; a dose converts or removes nearly all of the main solid within reach, so the amounts may depend on that assumed depth", "375 °C": "growth, off the film's composition; the deposit rises steeply with a longer dose of Ni(EtCp)2, to several layers", "400 to 500 °C": "unlimited growth, off the film's composition, with solid C favoured", "525 to 550 °C": "unlimited growth, off the film's composition, with solid C favoured; the precursor by itself deposits more if its residues can form Ni3C (which is unstable to its elements at 300 °C, and so stands for an impure film)", "575 °C": "growth, off the film's composition; the deposit rises steeply with a longer dose of Ni(EtCp)2, to several layers; the precursor by itself deposits more if its residues can form Ni3C (which is unstable to its elements at 300 °C, and so stands for an impure film)", "600 to 650 °C": "growth, off the film's composition; the deposit rises steeply with a longer dose of Ni(EtCp)2, to several layers"}}, "one_simulated_cycle": {"about": "Cycle 100 of rev-vdW-DF2's simulation at 125 °C, on each nm². Only the largest amounts are given.", "doses": [{"dose": "Ni(EtCp)2", "gases_given_off_less_taken_up": {"H2(g)": 0.34, "Ni(EtCp)2(g)": -0.17, "cyclo[C(CHCH3)CHCHCHCH](g)": 0.0095}, "left_after_its_purge": {"SiCl*": 6.2, "cyclo[C(CHCH2)CHCHCHCH]*": 2.5, "Si*": 0.62, "SiCl2*": 0.26, "Cl*": 0.15, "SiCl3*": 0.062}, "change_in_solids": {"Ni2Si(s)": 0.12, "NiSi(s)": -0.031}}, {"dose": "SiCl4", "gases_given_off_less_taken_up": {"SiCl4(g)": -0.094}, "left_after_its_purge": {"SiCl*": 6.7, "cyclo[C(CHCH2)CHCHCHCH]*": 2.5, "Si*": 0.26, "SiCl2*": 0.24, "Cl*": 0.11, "SiCl3*": 0.081}, "change_in_solids": {"NiSi(s)": 0.082, "Ni2Si(s)": -0.078, "Ni3Si2(s)": 0.025}}, {"dose": "H2", "gases_given_off_less_taken_up": {"H2(g)": -0.68, "HCl(g)": 0.36, "EtCpH(g)": 0.33, "cyclo[C(CHCH3)CHCHCHCH](g)": 0.0065}, "left_after_its_purge": {"SiCl*": 6.4, "cyclo[C(CHCH2)CHCHCHCH]*": 2.2, "Si*": 0.61, "SiCl2*": 0.23, "Cl*": 0.13, "SiCl3*": 0.051}, "change_in_solids": {"NiSi(s)": -0.048, "Ni2Si(s)": 0.044}}]}, "simulated_window_up_to_400_°C": {"rev-vdW-DF2": "100 to 150 °C", "r²SCAN+rVV10": "400 °C", "optB88-vdW": "150 to 175 °C", "RPBE": "none", "agreement": "The functionals disagree on whether there is one.", "rev-vdW-DF2, if every adsorbate crowds every other": "none", "rev-vdW-DF2, if a metal atom can join or leave the film with one halogen, as at a kink": "100 to 150 °C", "what the precursor's own deposition leaves of each window if its carbon can also become graphite with no barrier": {"rev-vdW-DF2": "100 to 150 °C", "r²SCAN+rVV10": "400 °C", "optB88-vdW": "150 to 175 °C"}, "caveat": "Within rev-vdW-DF2's window, a long dose of the precursor by itself favours solid C. It might go on decomposing on that solid, which the model can't show, so a real window may end far lower.", "solids_within_a_cycle": "At 125 °C rev-vdW-DF2 favours solid C after Ni(EtCp)2, by 1.14 eV an atom; and C after SiCl4, by 1.38 eV an atom. The model keeps such atoms on top, for another dose to remove, so a real film may be less pure, or that solid.", "self-limited growth, without the window's other conditions": {"rev-vdW-DF2": "100 to 175 °C", "r²SCAN+rVV10": "375 to 400 °C", "optB88-vdW": "150 to 175 °C", "RPBE": "none"}}}